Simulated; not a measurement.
{"formula": "SrCuScS3", "space_group": "Cmcm", "property": "band gap", "method": {"name": "HSE06, without phonons or spin–orbit coupling, but for the values that name the coupling", "program": "dft", "known_error": "In our tests on 80 compounds of Cu or Ag, HSE06 missed the measured gap by 0.35 eV on average, and was usually too narrow."}, "notes": ["Coordinates of k are in the reciprocal axes of the conventional cell."], "values": {"band_gap_eV": 1.89, "gap_type": "indirect", "valence_top_at": "Γ", "conduction_bottom_at": "zone-boundary point k = (0, 1, 0)", "least_direct_gap_eV": 2.12, "least_direct_gap_at": "zone-boundary point k = (0, 1, 0)", "band_gap_with_spin_orbit_eV": 1.88}, "measured": ["Measured: band gap 2.24 eV (powder, diffuse reflectance)."], "structure": {"cell": {"a": 3.827, "b": 12.906, "c": 9.744}, "sites": [["Sr", "4c", 0, 0.2522, 0.25], ["Cu", "4c", 0, 0.5292, 0.25], ["Sc", "4a", 0, 0, 0], ["S", "4c", 0, 0.9275, 0.25], ["S", "8f", 0, 0.3679, 0.5587]], "relaxed_in": "r²SCAN", "starting_structure": "a calculated one, made by putting other elements into a structure from the Materials Project or the Crystallography Open Database and relaxing it with the learned potential PET-OMat"}, "ground_state": {"method": "r²SCAN", "program": "dft", "energy_above_hull_meV_per_atom": 0, "band_gap_eV": 1.16, "magnetic_order": "none"}, "notes_on_the_results": {"notes": ["The gap with spin–orbit coupling is HSE06's, less the 0.01 eV that the coupling takes from the gap in r²SCAN on this structure."]}, "run_times": {"this_property": ["HSE06 single point with band energies (12 atoms, 96 k-points, bands at 1 k-point): 34 s on 16 vCPUs (AMD EPYC).", "r²SCAN+SOC single point with band energies (12 atoms, 48 k-points, with a search for the band edges over many further k-points): 15 s on 16 vCPUs (AMD EPYC).", "Together these used 13 vCPU-minutes.", "Of these, the runs added for a study of the band edges with spin–orbit coupling (methods run: r²SCAN+SOC) used 4.0 vCPU-minutes.", "A calculation may also rest on runs that weren't added for it."]}}